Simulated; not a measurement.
{"material": "amorphous Sc₀.₈Dy₀.₂O₀.₉₁N₀.₃₉ on GaN", "family": "amorphous insulators on GaN and silicon carbide", "design": {"channel": "GaN", "host": "Sc", "guest": "Dy", "share": 0.2, "nitrogen": 0.3}, "what": "one cell of amorphous Sc₀.₈Dy₀.₂O₀.₉₁N₀.₃₉", "formula": "Dy9Sc37N18O42", "method": "Quenched from the melt with the learned potential PET-MAD, which also gave the vibrations, and relaxed with its cell in r²SCAN (our DFT code). The gap with vibrations is from one snapshot, so its difference from the gap at rest is noisy. A gap is at Γ. It passes over one filled level for every 20 anions, and up to as many empty ones that are spread over fewer than ten atoms. The optical permittivity is from r²SCAN in VASP.", "check_against_measurements": {"summary": "Barriers for holes were compared with 18 photoemission values from three groups, mostly of simple oxides on GaN. A change of insulator within one group's values was 0.63 eV off, against 1.03 eV for predicting no change, but among the metal oxides alone it was hardly better than predicting no change. Barriers for electrons failed the same check (1.6 eV off, no better than no change), and oxynitrides, the interface's own dipole and the other properties are unchecked.", "properties": {"barrier for holes": {"bar": "missed, with an error in a change of 0.63 eV, where 0.5 was allowed and predicting no change gives 1.03", "least_change_taken_as_resolved": "0.65 eV"}}, "failed": {"barrier for electrons": "an error in a change of 1.63 eV, against a bar of 0.50 and 1.60 for predicting no change"}}, "known_limit": "Against 12 measured cases on GaN and SiC, ten of this method's conduction edges were within about 0.8 eV, as often high as low. MgO's was about 3 eV too low, and that of an oxide of Al and Ti 1.5 eV too high. So a change in the barrier for electrons between insulators was no better than predicting none. Where our DFT code holds a lanthanide's 4f shell in the core, it uses pslibrary's PAW files with an added f projector. That projector was set by agreement with VASP, so a repeat in VASP isn't wholly independent.", "caveats": ["The learned potential treated Dy as Y. DFT has Dy with its 4f shell in the core, so the edges leave out any 4f levels.", "By our own rule, a cell is partly crystallised if its cations' strongest Bragg peak is over half a perfect crystal's. Glassy ones have 0.15 to 0.4 of it, and some lie between.", "The hybrid's gaps of these glasses can miss those of real films by about 2 eV either way. Silica's is 9.9 eV against a measured 8.9 (Afanas'ev and Stesmans, 2000), and MgO's barriers on GaN are 2.3 eV for holes and 0.1 for electrons, against a measured 1.2 and 2.8 (Supardan and colleagues, 2019)."], "quench_ps": 13.8, "partly_crystallised": false, "gap_ev": {"r2scan": 2.792, "hse06": 3.671, "dielectric_dependent_pbe0": 4.001, "dielectric_dependent_pbe0_with_vibrations": 3.525}, "cations": {"Dy": {"anions_around": 6.667, "median_bond_angstrom": 2.316}, "Sc": {"anions_around": 5.73, "median_bond_angstrom": 2.158}}, "largest_force_left_ev_angstrom": 0.051, "structure_from_learned_potential": {"lattice_angstrom": [[11.178, 0.0, 0.0], [0.0, 11.178, 0.0], [0.0, 0.0, 11.178]], "sites_fractional": [["O", 0.8081, 0.2098, 0.6942], ["Dy", 0.6395, 0.5699, 0.911], ["Sc", 0.4404, 0.4234, 0.487], ["Sc", 0.3548, 0.8596, 0.5776], ["Dy", 0.67, 0.6917, 0.1854], ["Sc", 0.2664, 0.5636, 0.0222], ["O", 0.4612, 0.5276, 0.8439], ["O", 0.0868, 0.9063, 0.581], ["O", 0.1691, 0.9418, 0.8693], ["N", 0.9994, 0.8357, 0.3536], ["O", 0.1007, 0.3844, 0.5047], ["O", 0.4973, 0.7945, 0.4809], ["Sc", 0.8562, 0.0616, 0.8346], ["Sc", 0.1849, 0.3691, 0.6674], ["N", 0.7254, 0.7898, 0.583], ["Sc", 0.8256, 0.6724, 0.6904], ["Dy", 0.8529, 0.9406, 0.2072], ["Sc", 0.608, 0.6533, 0.5182], ["Dy", 0.2466, 0.1335, 0.8446], ["Sc", 0.436, 0.3732, 0.9189], ["O", 0.6741, 0.0208, 0.8795], ["O", 0.7653, 0.51, 0.7698], ["O", 0.6028, 0.358, 0.2137], ["N", 0.8492, 0.3226, 0.4537], ["N", 0.4966, 0.8494, 0.2298], ["Sc", 0.7128, 0.1869, 0.5237], ["Sc", 0.0515, 0.5346, 0.8604], ["N", 0.5186, 0.6161, 0.08], ["O", 0.9856, 0.8287, 0.0861], ["Sc", 0.1905, 0.5052, 0.3109], ["N", 0.5746, 0.2901, 0.4589], ["O", 0.5007, 0.0498, 0.4017], ["Sc", 0.7055, 0.4245, 0.3729], ["O", 0.8685, 0.3065, 0.1627], ["O", 0.0895, 0.5874, 0.0325], ["Sc", 0.6207, 0.9061, 0.3972], ["N", 0.0344, 0.133, 0.4668], ["Sc", 0.2205, 0.2697, 0.4155], ["Sc", 0.2513, 0.2585, 0.1414], ["N", 0.753, 0.8064, 0.3243], ["O", 0.3471, 0.3871, 0.3309], ["Sc", 0.3718, 0.9733, 0.2881], ["N", 0.3409, 0.401, 0.0672], ["Sc", 0.9783, 0.2187, 0.0344], ["Sc", 0.9683, 0.2439, 0.5909], ["O", 0.3088, 0.7128, 0.9272], ["O", 0.4594, 0.7947, 0.7285], ["O", 0.8079, 0.2266, 0.928], ["N", 0.8928, 0.9155, 0.7381], ["Sc", 0.1634, 0.0701, 0.5911], ["Sc", 0.3804, 0.7053, 0.3571], ["O", 0.9729, 0.6921, 0.8204], ["O", 0.426, 0.2138, 0.8407], ["O", 0.5387, 0.5636, 0.3612], ["O", 0.3289, 0.0151, 0.6743], ["O", 0.21, 0.9138, 0.1739], ["Sc", 0.8765, 0.6825, 0.3771], ["Sc", 0.1022, 0.9839, 0.0424], ["O", 0.2587, 0.5999, 0.4525], ["Sc", 0.4602, 0.4806, 0.1949], ["Sc", 0.5354, 0.194, 0.282], ["O", 0.4759, 0.5634, 0.6025], ["O", 0.5892, 0.0929, 0.6423], ["O", 0.2348, 0.7534, 0.6732], ["Sc", 0.3373, 0.8623, 0.8446], ["N", 0.032, 0.5971, 0.3001], ["O", 0.7681, 0.5557, 0.5031], ["O", 0.3742, 0.1443, 0.2139], ["O", 0.2186, 0.497, 0.8007], ["O", 0.7889, 0.5495, 0.2667], ["O", 0.9694, 0.3972, 0.946], ["Dy", 0.1173, 0.9888, 0.3433], ["Sc", 0.4071, 0.7638, 0.0911], ["Sc", 0.3634, 0.6195, 0.7334], ["Sc", 0.857, 0.7682, 0.9594], ["O", 0.7189, 0.7382, 0.8359], ["N", 0.1124, 0.2013, 0.7134], ["O", 0.7336, 0.8542, 0.0699], ["Sc", 0.1331, 0.7368, 0.4846], ["N", 0.1169, 0.3222, 0.2563], ["N", 0.2707, 0.8456, 0.4082], ["O", 0.2746, 0.097, 0.4433], ["O", 0.9821, 0.427, 0.6946], ["N", 0.3297, 0.3027, 0.5737], ["Sc", 0.9442, 0.482, 0.5189], ["Dy", 0.6381, 0.884, 0.7322], ["Dy", 0.6169, 0.1902, 0.811], ["Sc", 0.0616, 0.841, 0.7502], ["N", 0.2873, 0.6386, 0.1972], ["O", 0.9944, 0.083, 0.2109], ["O", 0.9697, 0.6689, 0.5572], ["O", 0.8041, 0.6153, 0.0346], ["N", 0.1564, 0.1639, 0.0158], ["O", 0.4416, 0.9176, 0.9746], ["Sc", 0.962, 0.2357, 0.3158], ["Dy", 0.9357, 0.4985, 0.1399], ["N", 0.6534, 0.1102, 0.1587], ["O", 0.6141, 0.3556, 0.9414], ["Dy", 0.8858, 0.9148, 0.5279], ["Sc", 0.5988, 0.9723, 0.0541], ["Sc", 0.8509, 0.3637, 0.8103], ["Sc", 0.1044, 0.7422, 0.1992], ["Sc", 0.4357, 0.147, 0.5507], ["Sc", 0.7069, 0.2688, 0.087], ["O", 0.9407, 0.0437, 0.9843], ["O", 0.7599, 0.0378, 0.4357]]}, "structure_after_r2scan": {"lattice_angstrom": [[11.031, 0.06, 0.362], [0.06, 11.084, 0.209], [0.362, 0.209, 11.265]], "sites_fractional": [["O", 0.8037, 0.2158, 0.6868], ["Dy", 0.6328, 0.5731, 0.9215], ["Sc", 0.4263, 0.4229, 0.4922], ["Sc", 0.3367, 0.8637, 0.5687], ["Dy", 0.6584, 0.7034, 0.1865], ["Sc", 0.2962, 0.5678, 0.0289], ["O", 0.4471, 0.5381, 0.8654], ["O", 0.1032, 0.9021, 0.5774], ["O", 0.1628, 0.9447, 0.8624], ["N", 0.0002, 0.8367, 0.3502], ["O", 0.1089, 0.3834, 0.4831], ["O", 0.4907, 0.8096, 0.4661], ["Sc", 0.8688, 0.0645, 0.8344], ["Sc", 0.1684, 0.3727, 0.6548], ["N", 0.7211, 0.803, 0.5816], ["Sc", 0.8262, 0.6731, 0.6958], ["Dy", 0.8638, 0.9358, 0.2032], ["Sc", 0.5958, 0.6619, 0.5255], ["Dy", 0.2445, 0.1431, 0.8306], ["Sc", 0.4343, 0.3685, 0.9138], ["O", 0.6829, 0.0254, 0.8784], ["O", 0.763, 0.5151, 0.7715], ["O", 0.611, 0.3723, 0.2172], ["N", 0.8505, 0.3255, 0.443], ["N", 0.4957, 0.862, 0.2018], ["Sc", 0.7132, 0.1913, 0.5197], ["Sc", 0.0723, 0.5452, 0.8837], ["N", 0.5044, 0.627, 0.0837], ["O", 0.9834, 0.8169, 0.0849], ["Sc", 0.1867, 0.4889, 0.3173], ["N", 0.571, 0.2988, 0.4647], ["O", 0.5302, 0.0643, 0.4043], ["Sc", 0.6978, 0.4362, 0.3769], ["O", 0.869, 0.3, 0.1585], ["O", 0.1015, 0.5807, 0.0516], ["Sc", 0.6497, 0.9166, 0.4372], ["N", 0.0594, 0.1356, 0.4593], ["Sc", 0.2272, 0.2446, 0.4062], ["Sc", 0.2473, 0.2486, 0.1371], ["N", 0.7421, 0.8157, 0.3219], ["O", 0.3594, 0.3737, 0.3319], ["Sc", 0.4053, 0.9693, 0.3195], ["N", 0.3518, 0.3927, 0.0738], ["Sc", 0.9776, 0.2203, 0.0244], ["Sc", 0.9642, 0.2488, 0.5798], ["O", 0.2893, 0.7172, 0.9179], ["O", 0.4563, 0.7916, 0.7143], ["O", 0.8144, 0.231, 0.9217], ["N", 0.9015, 0.9136, 0.7419], ["Sc", 0.1605, 0.07, 0.5982], ["Sc", 0.3796, 0.6919, 0.3527], ["O", 0.9744, 0.6855, 0.8249], ["O", 0.429, 0.2184, 0.8242], ["O", 0.5358, 0.5695, 0.3654], ["O", 0.3292, 0.0102, 0.6915], ["O", 0.2114, 0.8878, 0.1518], ["Sc", 0.8603, 0.694, 0.3844], ["Sc", 0.1025, 0.9788, 0.0368], ["O", 0.2657, 0.5812, 0.4563], ["Sc", 0.4609, 0.4812, 0.1966], ["Sc", 0.5158, 0.2174, 0.2897], ["O", 0.4709, 0.5539, 0.6096], ["O", 0.5969, 0.0849, 0.6456], ["O", 0.2275, 0.7396, 0.6659], ["Sc", 0.3394, 0.8696, 0.8361], ["N", 0.027, 0.5874, 0.3254], ["O", 0.7567, 0.5629, 0.5017], ["O", 0.3339, 0.1395, 0.2596], ["O", 0.2196, 0.485, 0.7863], ["O", 0.7878, 0.5642, 0.2693], ["O", 0.9725, 0.4061, 0.9411], ["Dy", 0.1351, 0.9784, 0.3335], ["Sc", 0.3861, 0.7884, 0.0927], ["Sc", 0.3566, 0.6196, 0.7379], ["Sc", 0.8534, 0.7688, 0.9606], ["O", 0.7156, 0.7415, 0.8406], ["N", 0.0893, 0.201, 0.7167], ["O", 0.7361, 0.8615, 0.0718], ["Sc", 0.1316, 0.7213, 0.4807], ["N", 0.1168, 0.3215, 0.2496], ["N", 0.2684, 0.8304, 0.3971], ["O", 0.3012, 0.0493, 0.4742], ["O", 0.9768, 0.4229, 0.6651], ["N", 0.315, 0.2816, 0.5713], ["Sc", 0.9473, 0.4865, 0.4907], ["Dy", 0.6309, 0.8904, 0.7448], ["Dy", 0.6278, 0.1942, 0.8081], ["Sc", 0.07, 0.833, 0.7521], ["N", 0.2838, 0.631, 0.2054], ["O", 0.0075, 0.0756, 0.2082], ["O", 0.9605, 0.6778, 0.5594], ["O", 0.7963, 0.6131, 0.0373], ["N", 0.1598, 0.1625, 0.0087], ["O", 0.4514, 0.9157, 0.9536], ["Sc", 0.9648, 0.2265, 0.3082], ["Dy", 0.9332, 0.4951, 0.1489], ["N", 0.6116, 0.1313, 0.1463], ["O", 0.612, 0.3592, 0.9381], ["Dy", 0.9047, 0.9155, 0.5363], ["Sc", 0.5909, 0.9747, 0.0587], ["Sc", 0.862, 0.3732, 0.8039], ["Sc", 0.1058, 0.7304, 0.1975], ["Sc", 0.4389, 0.1383, 0.5653], ["Sc", 0.7001, 0.277, 0.0825], ["O", 0.9355, 0.0422, 0.9923], ["O", 0.7891, 0.0458, 0.4409]]}, "run_times": ["r²SCAN and HSE06 on the channel's crystal in our DFT code (4 atoms): 11 s on 16 vCPUs (Intel Xeon).", "melt, quench and vibrations of the glass with PET-MAD, 6 runs (106 atoms): 1,124 to 1,541 s each on 4 vCPUs (AMD EPYC, Intel Xeon).", "r²SCAN relaxation of the glass in our DFT code, 6 runs (106 atoms): 292 to 595 s each on 16 vCPUs (Intel Xeon).", "levels of the glass in our DFT code, once with HSE06 and twice with dielectric-dependent PBE0, 6 runs (106 atoms): 327 to 682 s each on 16 vCPUs (Intel Xeon).", "melt and quench of the insulator on the channel with PET-MAD, 10 runs (291 atoms): 860 to 1,630 s each on 16 vCPUs (AMD EPYC, Intel Xeon).", "r²SCAN relaxation of the stack in our DFT code, 10 runs (381 atoms): 470 to 1,633 s each on 16 vCPUs (Intel Xeon)."]}